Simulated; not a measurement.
{"formula": "CaCTeO5", "space_group": "Pbca", "property": "electric field gradients and quadrupole couplings", "method": {"name": "r²SCAN", "program": "dft", "known_error": "In our tests on 74 crystals, 83 quadrupole couplings of various elements lay typically 10% from the measured ones, and within 25% four times in five, though small ones can be far off."}, "notes": ["The gradients are for atoms at rest. Vzz is the tensor's principal value of largest size. A coupling is the size of eQVzz/h, for the isotope's tabulated quadrupole moment Q (Stone, IAEA, INDC(NDS)-0833, 2021). A site's number counts its element's sites in the structure's order.", "Spin–orbit coupling is left out, which can move the gradients at and beside Te. In our tests it moved some heavy elements' by next to nothing, and Bi's in Bi₂Se₃ by over half.", "The remaining notes are on the crystal's structure and ground state.", "The gap in r²SCAN is typically 20 to 30% too narrow, by our tests."], "caution": "Some of these results are doubtful; see the notes after them.", "structure": {"cell": {"a": 6.94, "b": 11.176, "c": 10.588}, "sites": [["Ca", "8c", 0.0189, 0.1721, 0.01], ["C", "8c", 0.2353, 0.2385, 0.2439], ["Te", "8c", 0.0922, 0.5154, 0.8665], ["O", "8c", 0.0213, 0.6086, 0.0263], ["O", "8c", 0.1426, 0.1391, 0.2252], ["O", "8c", 0.1572, 0.5031, 0.4194], ["O", "8c", 0.2199, 0.7301, 0.8574], ["O", "8c", 0.2272, 0.6961, 0.6492]], "relaxed_in": "r²SCAN", "starting_structure": "a measured one from the Crystallography Open Database"}, "values": {"sites": {"Ca": {"Vzz_1e21_V_per_m2": 1.8, "asymmetry": 0.67, "isotope": "43Ca", "quadrupole_coupling_size_MHz": 1.78, "highest_NQR_line_MHz": 0.363}, "C": {"Vzz_1e21_V_per_m2": 2.99, "asymmetry": 0.24}, "Te": {"Vzz_1e21_V_per_m2": -58.8, "asymmetry": 0.48}, "O1": {"Vzz_1e21_V_per_m2": 9.88, "asymmetry": 0.87, "Vzz_axis": "at 31° to its shortest bond (to Te)", "isotope": "17O", "quadrupole_coupling_size_MHz": 6.11, "highest_NQR_line_MHz": 1.65}, "O2": {"Vzz_1e21_V_per_m2": 11.8, "asymmetry": 0.46, "Vzz_axis": "towards a neighbouring C", "isotope": "17O", "quadrupole_coupling_size_MHz": 7.3, "highest_NQR_line_MHz": 2.11}, "O3": {"Vzz_1e21_V_per_m2": 12.0, "asymmetry": 0.05, "Vzz_axis": "towards a neighbouring Te", "isotope": "17O", "quadrupole_coupling_size_MHz": 7.43, "highest_NQR_line_MHz": 2.23}, "O4": {"Vzz_1e21_V_per_m2": 11.8, "asymmetry": 0.73, "Vzz_axis": "towards a neighbouring C", "isotope": "17O", "quadrupole_coupling_size_MHz": 7.32, "highest_NQR_line_MHz": 2.03}, "O5": {"Vzz_1e21_V_per_m2": -11.7, "asymmetry": 0.94, "Vzz_axis": "at 90° to its shortest bond (to C)", "isotope": "17O", "quadrupole_coupling_size_MHz": 7.25, "highest_NQR_line_MHz": 1.93}}}, "ground_state": {"method": "r²SCAN", "program": "dft", "energy_above_hull_meV_per_atom": 0, "magnetic_order": "none"}, "notes_on_the_results": {"notes": ["By Löwdin's projections, O2's p orbital along the axis of Vzz holds 1.42 electrons, and the two across it 1.72 each on average; O3's p orbital along the axis of Vzz holds 1.45 electrons, and the two across it 1.79 each on average; O4's p orbital along the axis of Vzz holds 1.43 electrons, and the two across it 1.73 each on average. These counts move charge from anions to cations, so they compare only between sites with like neighbours, and to about 0.03 electron. In our tests such counts followed large changes of a gradient, but not always those of about 10%.", "Where the asymmetry is near 1, Vzz's sign and axis say little."]}, "run_times": {"this_property": ["r²SCAN single point with electric field gradients (64 atoms, 54 k-points): 34 s on 16 vCPUs (AMD EPYC).", "r²SCAN single point (64 atoms, 54 k-points): 50 s on 16 vCPUs (AMD EPYC).", "Together these used 22 vCPU-minutes."]}}